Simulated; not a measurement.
{"formula": "Zn4P6ON12", "space_group": "I-43m", "property": "surface energy and band edges", "of": {"face": "(1 0 0)", "terminations": ["2 P, with 2 Zn at 0.82 Å beneath it as cut", "2 Zn, with 4 N at 0.09 Å beneath it as cut"]}, "method": {"name": "r²SCAN on a slab", "program": "dft"}, "notes": ["The cut breaks 6.2 P–N (1.63 Å) and 6.2 Zn–N (2.03 Å) bonds per nm², for the two new faces together.", "The slab's two sides differ, so its energy and stress are their means, and any pair of numbers is in the order of the terminations.", "The slab is bare and stoichiometric. A learned potential (PET-OMat) chose its cut.", "The remaining notes are on the crystal's structure and ground state.", "The gap in r²SCAN is typically 20 to 30% too narrow, by our tests."], "caution": "Some of these results are doubtful; see the notes after them.", "values": {"mean_surface_energy_J_per_m2": null, "ionisation_energy_eV": null, "electron_affinity_eV": null}, "structure": {"cell": {"a": 8.023}, "sites": [["Zn", "8c", 0.1483, 0.1483, 0.1483], ["P", "12d", 0.25, 0.5, 0], ["O", "2a", 0, 0, 0], ["N", "24g", 0.1374, 0.1374, 0.4015]], "relaxed_in": "r²SCAN", "starting_structure": "a calculated one from the Materials Project", "slab": {"atoms": 115, "thickness_A": 20.1, "surface_cell": {"a": 8.02, "b": 8.02, "gamma": 90.0}}}, "ground_state": {"method": "r²SCAN", "program": "dft", "energy_above_hull_meV_per_atom": 0, "magnetic_order": "none"}, "notes_on_the_results": {"notes": ["As cut, the slab has an electric field inside, from a polar cut or from charge that passes between its sides, and it wasn't relaxed. Another termination of this face needn't have one. Such a field tilts a slab's levels, and makes its energy depend on its thickness. So its figures are unreliable, and none is given as a value."], "on_the_method": {"known_error": "None applies, since it gives no value."}}, "run_times": {"this_property": ["The learned potential PET-OMat, first guess at the structure, which DFT may not use (23 atoms): 10 s on 4 vCPUs (AMD EPYC).", "The learned potential PET-OMat, screening and relaxations of candidate slabs, 5 runs: from 2.4 min (at most 128 atoms, 1 face) to 14 min (at most 128 atoms, 6 faces) on 16 vCPUs (AMD EPYC), summing to 36 min.", "r²SCAN single point, 19 runs: from 10 s (92 atoms, 2 k-points, cell with vacuum) to 6.3 min (138 atoms, 40 k-points, cell with vacuum) on 16 vCPUs (AMD EPYC), summing to 31 min.", "r²SCAN single point, 6 runs: from 11 s (23 atoms, 54 k-points) to 48 s (46 atoms, 30 k-points) on 4 vCPUs (AMD EPYC), summing to 2.7 min.", "r²SCAN relaxation in a fixed cell, 7 runs (cell with vacuum): from 22 s (69 atoms, 4 k-points, 8 steps) to 6.5 min (138 atoms, 24 k-points, 8 steps) on 16 vCPUs (AMD EPYC), summing to 14 min.", "r²SCAN single point with band energies, 2 runs (cell with vacuum): 92 s (115 atoms, 16 k-points, bands at 16 k-points) and 2.4 min (138 atoms, 6 k-points, bands at 17 k-points) on 16 vCPUs (AMD EPYC).", "r²SCAN single point with band energies (23 atoms, 3×3×3 k-mesh, bands at 1 k-point): 9 s on 4 vCPUs (AMD EPYC).", "HSE06 single point with band energies (23 atoms, 3×3×3 k-mesh, bands at 4 k-points): 20 s on 16 vCPUs (AMD EPYC).", "HSE06 single point, 3 runs (cell with vacuum): from 62 s (69 atoms, 4 k-points) to 3.7 min (92 atoms, 6 k-points) on 16 vCPUs (AMD EPYC), summing to 5.9 min.", "Together these used 24 vCPU-hours.", "These runs were for 6 cuts of its faces together."]}}